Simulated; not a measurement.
{"formula": "Sr5La5CuNi4O20", "space_group": "P1", "property": "electric field gradients and quadrupole couplings", "method": {"name": "r²SCAN+U (U = 3 eV on Cu and 2.4 eV on Ni)", "program": "our DFT code", "known_error": "In our tests on 74 crystals, none a known magnet or with a U, 83 quadrupole couplings lay typically 10% from the measured ones, but small ones can be far off, and in four salts with nearly degenerate d orbitals Fe's Mössbauer splittings were mostly 1.6 to 3 times too large."}, "notes": ["The gradients are for atoms at rest. Vzz is the tensor's principal value of largest size. A coupling is the size of eQVzz/h, for the isotope's tabulated quadrupole moment Q (Stone, IAEA, INDC(NDS)-0833, 2021). A site's number counts its element's sites in the structure's order.", "The gradient at Ni1, Ni2, Ni3 and Ni4 is less sure than the known error says. In our repeats of gradients over 0.3 × 10²¹ V/m² that passed our other checks, our DFT code's and VASP's sizes differed by over a quarter at 17 of 48 sites of Ni and 12 of 44 of Ir, against 4% of all others.", "The gradients are those of the magnetic state, whose order, uneven filling of the orbitals or slight distortion can give a site a gradient or an asymmetry that the structure's symmetry forbids. Where it makes a site's atoms differ, the largest is given. An NQR line leaves out the hyperfine field of that order, which would split it.", "The remaining notes are on the crystal's structure and ground state.", "r²SCAN+U can choose the wrong magnetic order, or give one to a crystal that really has none."], "caution": "Some of these results are doubtful; see the notes after them.", "structure": {"cell": {"a": 6.768, "b": 8.589, "c": 8.583, "alpha": 90.05, "beta": 67.53, "gamma": 82.69}, "sites": [["Sr", "1a", 0, 0, 0], ["Sr", "1a", -0.001, 0.5992, 0.8026], ["Sr", "1a", 0.0001, 0.2, 0.6033], ["Sr", "1a", 0.0004, 0.3998, 0.2001], ["Sr", "1a", 0.4317, 0.8562, 0.5716], ["La", "1a", 0.4406, 0.2562, 0.7681], ["La", "1a", 0.4429, 0.0553, 0.171], ["La", "1a", 0.4434, 0.4572, 0.3705], ["La", "1a", 0.4444, 0.6549, 0.9673], ["La", "1a", 0.9889, 0.8005, 0.4049], ["Cu", "1a", 0.7245, 0.728, 0.1842], ["Ni", "1a", 0.7183, 0.9277, 0.7856], ["Ni", "1a", 0.7264, 0.3264, 0.9837], ["Ni", "1a", 0.7247, 0.1286, 0.3846], ["Ni", "1a", 0.7251, 0.5266, 0.5846], ["O", "1a", 0.032, 0.8943, 0.6834], ["O", "1a", 0.0548, 0.2914, 0.8856], ["O", "1a", 0.0563, 0.0861, 0.2892], ["O", "1a", 0.0598, 0.5052, 0.4806], ["O", "1a", 0.0616, 0.6962, 0.0895], ["O", "1a", 0.3749, 0.7626, 0.2822], ["O", "1a", 0.3945, 0.5485, 0.6875], ["O", "1a", 0.3974, 0.1727, 0.4816], ["O", "1a", 0.3986, 0.3574, 0.0813], ["O", "1a", 0.4002, 0.9614, 0.8873], ["O", "1a", 0.7107, 0.8314, 0.9844], ["O", "1a", 0.7103, 0.5292, 0.088], ["O", "1a", 0.7098, 0.1238, 0.8862], ["O", "1a", 0.7152, 0.4245, 0.791], ["O", "1a", 0.7137, 0.2304, 0.1838], ["O", "1a", 0.7107, 0.7306, 0.6895], ["O", "1a", 0.7109, 0.0274, 0.5916], ["O", "1a", 0.7202, 0.3269, 0.4859], ["O", "1a", 0.7138, 0.9323, 0.2887], ["O", "1a", 0.7139, 0.6286, 0.388]], "relaxed_in": "r²SCAN+U (U = 3 eV on Cu and 2.4 eV on Ni)", "starting_structure": "a calculated one from the Materials Project"}, "values": {"sites": {"Sr1": {"Vzz_1e21_V_per_m2": -2.38, "asymmetry": 0.83, "isotope": "87Sr", "quadrupole_coupling_size_MHz": 17.5, "highest_NQR_line_MHz": 2.75}, "Sr2": {"Vzz_1e21_V_per_m2": -3.77, "asymmetry": 0.36, "isotope": "87Sr", "quadrupole_coupling_size_MHz": 27.8, "highest_NQR_line_MHz": 4.58}, "Sr3": {"Vzz_1e21_V_per_m2": -3.18, "asymmetry": 0.61, "isotope": "87Sr", "quadrupole_coupling_size_MHz": 23.4, "highest_NQR_line_MHz": 3.79}, "Sr4": {"Vzz_1e21_V_per_m2": -3.19, "asymmetry": 0.61, "isotope": "87Sr", "quadrupole_coupling_size_MHz": 23.5, "highest_NQR_line_MHz": 3.81}, "Sr5": {"Vzz_1e21_V_per_m2": -3.9, "asymmetry": 0.31, "isotope": "87Sr", "quadrupole_coupling_size_MHz": 28.8, "highest_NQR_line_MHz": 4.76}, "La1": {"Vzz_1e21_V_per_m2": -7.71, "asymmetry": 0.37, "isotope": "139La", "quadrupole_coupling_size_MHz": 38.4, "highest_NQR_line_MHz": 8.12}, "La2": {"Vzz_1e21_V_per_m2": -9.07, "asymmetry": 0.18, "isotope": "139La", "quadrupole_coupling_size_MHz": 45.2, "highest_NQR_line_MHz": 9.64}, "La3": {"Vzz_1e21_V_per_m2": -9.92, "asymmetry": 0.33, "isotope": "139La", "quadrupole_coupling_size_MHz": 49.4, "highest_NQR_line_MHz": 10.5}, "La4": {"Vzz_1e21_V_per_m2": -9.52, "asymmetry": 0.25, "isotope": "139La", "quadrupole_coupling_size_MHz": 47.4, "highest_NQR_line_MHz": 10.1}, "La5": {"Vzz_1e21_V_per_m2": -5.95, "asymmetry": 0.19, "isotope": "139La", "quadrupole_coupling_size_MHz": 29.6, "highest_NQR_line_MHz": 6.33}, "Cu": {"Vzz_1e21_V_per_m2": 4.98, "asymmetry": 0.06, "Vzz_axis": "towards a neighbouring O", "isotope": "63Cu", "quadrupole_coupling_size_MHz": 26.5, "highest_NQR_line_MHz": 13.3}, "Ni1": {"Vzz_1e21_V_per_m2": 2.13, "asymmetry": 0.64, "isotope": "61Ni", "quadrupole_coupling_size_MHz": 8.33, "highest_NQR_line_MHz": 4.44}, "Ni2": {"Vzz_1e21_V_per_m2": -2.96, "asymmetry": 0.12, "isotope": "61Ni", "quadrupole_coupling_size_MHz": 11.6, "highest_NQR_line_MHz": 5.82}, "Ni3": {"Vzz_1e21_V_per_m2": 0.97, "asymmetry": 0.62, "isotope": "61Ni", "quadrupole_coupling_size_MHz": 3.79, "highest_NQR_line_MHz": 2.01}, "Ni4": {"Vzz_1e21_V_per_m2": -2.15, "asymmetry": 0.71, "isotope": "61Ni", "quadrupole_coupling_size_MHz": 8.42, "highest_NQR_line_MHz": 4.55}, "O1": {"Vzz_1e21_V_per_m2": 10.0, "asymmetry": 0.07, "isotope": "17O", "quadrupole_coupling_size_MHz": 6.21, "highest_NQR_line_MHz": 1.86}, "O2": {"Vzz_1e21_V_per_m2": 6.52, "asymmetry": 0.06, "isotope": "17O", "quadrupole_coupling_size_MHz": 4.03, "highest_NQR_line_MHz": 1.21}, "O3": {"Vzz_1e21_V_per_m2": 5.35, "asymmetry": 0.1, "isotope": "17O", "quadrupole_coupling_size_MHz": 3.31, "highest_NQR_line_MHz": 0.992}, "O4": {"Vzz_1e21_V_per_m2": 4.24, "asymmetry": 0.07, "isotope": "17O", "quadrupole_coupling_size_MHz": 2.63, "highest_NQR_line_MHz": 0.787}, "O5": {"Vzz_1e21_V_per_m2": 5.37, "asymmetry": 0.06, "isotope": "17O", "quadrupole_coupling_size_MHz": 3.32, "highest_NQR_line_MHz": 0.996}, "O6": {"Vzz_1e21_V_per_m2": 3.47, "asymmetry": 0.09, "isotope": "17O", "quadrupole_coupling_size_MHz": 2.15, "highest_NQR_line_MHz": 0.643}, "O7": {"Vzz_1e21_V_per_m2": 4.55, "asymmetry": 0.15, "isotope": "17O", "quadrupole_coupling_size_MHz": 2.81, "highest_NQR_line_MHz": 0.84}, "O8": {"Vzz_1e21_V_per_m2": 5.72, "asymmetry": 0.09, "isotope": "17O", "quadrupole_coupling_size_MHz": 3.54, "highest_NQR_line_MHz": 1.06}, "O9": {"Vzz_1e21_V_per_m2": 5.67, "asymmetry": 0.03, "isotope": "17O", "quadrupole_coupling_size_MHz": 3.51, "highest_NQR_line_MHz": 1.05}, "O10": {"Vzz_1e21_V_per_m2": 8.17, "asymmetry": 0.05, "isotope": "17O", "quadrupole_coupling_size_MHz": 5.05, "highest_NQR_line_MHz": 1.52}, "O11": {"Vzz_1e21_V_per_m2": 12.2, "asymmetry": 0.05, "isotope": "17O", "quadrupole_coupling_size_MHz": 7.56, "highest_NQR_line_MHz": 2.27}, "O12": {"Vzz_1e21_V_per_m2": 11.5, "asymmetry": 0.03, "isotope": "17O", "quadrupole_coupling_size_MHz": 7.11, "highest_NQR_line_MHz": 2.13}, "O13": {"Vzz_1e21_V_per_m2": 13.8, "asymmetry": 0.06, "isotope": "17O", "quadrupole_coupling_size_MHz": 8.52, "highest_NQR_line_MHz": 2.55}, "O14": {"Vzz_1e21_V_per_m2": 12.2, "asymmetry": 0.08, "isotope": "17O", "quadrupole_coupling_size_MHz": 7.55, "highest_NQR_line_MHz": 2.26}, "O15": {"Vzz_1e21_V_per_m2": 12.1, "asymmetry": 0.08, "isotope": "17O", "quadrupole_coupling_size_MHz": 7.49, "highest_NQR_line_MHz": 2.24}, "O16": {"Vzz_1e21_V_per_m2": 12.5, "asymmetry": 0.2, "isotope": "17O", "quadrupole_coupling_size_MHz": 7.72, "highest_NQR_line_MHz": 2.3}, "O17": {"Vzz_1e21_V_per_m2": 14.4, "asymmetry": 0.17, "isotope": "17O", "quadrupole_coupling_size_MHz": 8.89, "highest_NQR_line_MHz": 2.65}, "O18": {"Vzz_1e21_V_per_m2": 13.9, "asymmetry": 0.08, "isotope": "17O", "quadrupole_coupling_size_MHz": 8.63, "highest_NQR_line_MHz": 2.59}, "O19": {"Vzz_1e21_V_per_m2": 10.9, "asymmetry": 0.21, "isotope": "17O", "quadrupole_coupling_size_MHz": 6.74, "highest_NQR_line_MHz": 2.0}, "O20": {"Vzz_1e21_V_per_m2": 11.6, "asymmetry": 0.19, "isotope": "17O", "quadrupole_coupling_size_MHz": 7.17, "highest_NQR_line_MHz": 2.14}}}, "ground_state": {"method": "r²SCAN+U", "program": "our DFT code", "energy_above_hull_meV_per_atom": 2, "magnetic_order": "ferrimagnetic", "kind_of_order_is_decided_in_this_method": false}, "notes_on_the_results": {"notes": ["By Löwdin's projections, Cu's d orbitals hold 9.16 electrons, and dxy + dx²−y² − (dxz + dyz)/2 − dz² is 0.00, with z along the axis of Vzz. These counts move charge from anions to cations, so they compare only between sites with like neighbours, and to about 0.03 electron. A positive imbalance makes Vzz more positive, but uneven p orbitals, which aren't counted, often outweigh it.", "At Sr1, Sr2, Sr3, Sr4, Sr5, La1, La2, La3, La4, La5, Ni1, Ni2, Ni3, Ni4, O1, O2, O3, O4, O5, O6, O7, O8, O9, O10, O11, O12, O13, O14, O15, O16, O17, O18, O19 and O20, a coarser mesh of k-points may change the gradient by up to a quarter, or by 0.04 × 10²¹ V/m² where it is small.", "Where the asymmetry is near 1, Vzz's sign and axis say little.", "The remaining notes are on the crystal's structure and ground state.", "The magnetic order is undecided, since the lowest states are too close to rank with confidence.", "The gap depends on the order: in r²SCAN+U and on the same k-points, another state, with opposed spins and no net moment, has a gap of 0.30 eV.", "The electrons with a U may settle in several states, and this is the lowest that a search found in this cell.", "The crystal comes out as a metal with its U, which suits insulators: a U favours moments, and an order of charges or orbitals that would open a gap can be missed."]}, "run_times": {"this_property": ["Our DFT code, r²SCAN+U single point with electric field gradients, 2 runs (35 atoms, spin-polarised): 7.1 min (140 k-points) and 17 min (210 k-points) on 16 vCPUs (AMD EPYC).", "Our DFT code, r²SCAN+U single point (35 atoms, 256 k-points, spin-polarised): 7.9 min on 32 vCPUs (AMD EPYC).", "Together these used 11 vCPU-hours."]}}